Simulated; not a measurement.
{"fragment": "CH2CCHCHCHCHCHCH", "formula": "C8H8", "face": "θ-CuAl₂(001)", "about": "Part of a network of reactions for the thermal atomic layer deposition of CuAl2 on itself. The slab was cut from the crystal at rev-vdW-DF2's lattice (a = 6.044, c = 4.870 Å), and is 7.1 Å thick, with its lowest 55% of atoms held and Al outermost. In rev-vdW-DF2 it had the lowest surface energy of 29 endings of 9 low-index faces that aren't polar, each in its smallest cell, at chemical potentials midway between those of the film's equilibria with its two neighbouring solids. In rev-vdW-DF2's tests of this slab with Cl, CO and an adatom, a finer k-mesh than the energies' moved an energy of adsorption by up to 0.07 eV (5.8%), a wider cell (where the site was the same) by 0.02 eV (1.8%), and more held layers by 0.10 eV (8.0%), where the percentages are of those energies' mean size. The film is taken to be this form of the crystal, though it may grow in another, or be amorphous.", "method": "Plane-wave PAW DFT. rev-vdW-DF2 made the structures and vibrations, from starts that learned potentials proposed, and r²SCAN+rVV10, optB88-vdW and RPBE are single points on those structures. optB88-vdW is close kin to rev-vdW-DF2, so their agreement shows little, and RPBE has no dispersion, so it binds large fragments too weakly. A star marks what is adsorbed. Each fragment is alone in its cell on a clean face, where a film that grows is crowded and rough. Energies are electronic, with no zero-point energy unless they say so. The slab is Al64Cu24, with its lowest 48 atoms held, in a cell of 1.46 nm² by 25 Å, with a dipole correction. Its k-mesh is 3×3 for structures and 3×3 for energies, which are extrapolated from a Gaussian smearing of 0.2 eV. Each energy had a search for lower electronic states. rev-vdW-DF2's also tested for a magnet, and the other methods have spin only where it found one. Free molecules and solids were relaxed in rev-vdW-DF2 too, in cells and meshes of their own, and each method has one cutoff for them and the slab. Atoms count as bonded within 1.22 times the sum of their covalent radii plus 0.1 Å, and hollows of different stacking aren't told apart. Wavenumbers are with the slab held still, so by the reduced mass the stretch of a bond to one of its atoms is too low, by up to about half where that atom is much the lighter.", "search": "The learned potential PET-MAD relaxed 112 starts, which were made by docking it at random sites. It then tried 96 changes to the lowest. Another learned potential relaxed 144 more starts. DFT relaxed 4 of the proposed structures.", "known_errors": ["Against 9 binding energies of H, O and small molecules on Ru, Rh and Ir, derived from measurements, the mean absolute error was 0.33 eV (29% of the mean size) in rev-vdW-DF2, 0.49 (43%) in r²SCAN+rVV10, 0.33 (29%) in optB88-vdW and 0.29 (25%) in RPBE. In rev-vdW-DF2, all of them were too strong. RPBE's error is mostly that of NH₃ and two alkanes, which it binds too weakly or not at all. In rev-vdW-DF2, 7 differences between them of over 0.2 eV (0.61 on average) were 25% off, and 100% had the right sign. So rev-vdW-DF2 missed our pass mark (0.2 eV and 25%, with differences under 50% off and 85% right in sign). Trends between faces are barely tested. No measured case had a halogen, a precursor or a large ligand, or was on Mo or a compound.", "A random 75 early fragments were searched again, about three times as hard and from another seed. In rev-vdW-DF2 that found a state over 0.1 eV lower (3% of a mean formation energy) in 6 of them, by at most 0.8 eV. The larger ones among them had had about 50 to 65 starts on PET-MAD, where later ones have 112."], "first_starts_that_became_something_else_on_PET-MAD": {"cyclo[C(CH2)CH(CHCH)CHCHCH]*": 6, "cyclo[CH(CCH2)CHCHCHCHCH]*": 2, "[CH2][C]1[CH]2[CH][CH][CH][CH][CH]12*": 1, "CH2CCHCHCHCHCCH* + H*": 1, "others": 7}, "formation_energy_eV": {"reaction": "8 CH4(g) → CH2CCHCHCHCHCHCH* + 12 H2(g)", "rev-vdW-DF2": 7.78, "r²SCAN+rVV10": 8.83, "optB88-vdW": 7.57, "RPBE": 10.2, "range": "2.63 eV, 31% of their mean size (1.26 eV without RPBE)", "signs": "agree"}, "in_rev-vdW-DF2": {"bonded": "C to 2 Al; C to 1 Al (×5)", "bonds_to_the_slab_Å": {"C1–Al(s)": [2.0, 2.02], "C3–Al(s)": [2.1], "C9–Al(s)": [2.08], "C11–Al(s)": [2.17], "C13–Al(s)": [2.03], "C14–Al(s)": [2.12]}, "own_bonds_Å": {"C1–C3": 1.52, "C3–C5": 1.46, "C5–C7": 1.38, "C7–C9": 1.48, "C9–C11": 1.51, "C11–C13": 1.43, "C13–C14": 1.43}, "bader_charge_e": -4.1, "bader_charges_e": {"C1": -1.32, "C3": -0.48, "C5": -0.1, "C7": -0.11, "C9": -0.51, "C11": -0.45, "C13": -0.66, "C14": -0.51}, "work_function_eV": {"clean": 4.06, "with_it": 4.04}, "largest_move_of_a_slab_atom_Å": 0.49, "poses_and_their_eV_above_it_on_the_structures_mesh": [["C to 2 Al; C to 1 Al (×5)", 0.0], ["C to 2 Al (×2); C to 1 Al (×3)", 0.28], ["C to 2 Al (×2); C to 1 Al (×3)", 0.29], ["C to 2 Al; C to 1 Al (×5)", 0.3]], "structure_Å": "C1 0.00 0.00 1.44; H2 0.53 0.61 2.21; C3 -1.02 -0.98 1.99; H4 -0.62 -1.84 2.56; C5 -2.33 -0.52 2.44; H6 -3.03 -1.31 2.70; C7 -2.81 0.77 2.38; H8 -2.08 1.60 2.43; C9 -4.21 1.14 2.14; H10 -4.59 1.95 2.79; C11 -5.18 -0.02 2.06; H12 -5.04 -0.78 2.86; C13 -6.55 0.17 1.70; C14 -7.53 -0.78 2.12; H15 -8.56 -0.40 2.20; H16 -7.26 -1.47 2.93; Al(s) 1.21 -0.85 0.09; Al(s) -0.93 1.22 0.13; Al(s) -1.81 -1.85 0.26; Al(s) -3.94 2.07 0.29; Al(s) -4.64 -1.02 0.21; Al(s) -7.10 1.40 0.19; Al(s) -7.90 -1.76 0.28"}, "run_times": ["a search for a fragment's poses with the learned potential PET-MAD (104 atoms): 939 s on 16 vCPUs (AMD EPYC).", "relaxations with a learned potential, and not DFT (104 atoms): 22 s on one shared H100.", "rev-vdW-DF2 relaxation of a slab, 5 runs (88 to 104 atoms): 45 to 227 s each on 16 vCPUs (AMD EPYC, Intel Xeon).", "rev-vdW-DF2 single point on a slab, with a search for lower electronic states, 3 runs (88 to 104 atoms): 29 to 269 s each on 16 vCPUs (AMD EPYC).", "r²SCAN+rVV10 single point on a slab, with a search for lower electronic states, 2 runs (88 to 104 atoms): 112 to 138 s each on 16 vCPUs (AMD EPYC).", "optB88-vdW single point on a slab, with a search for lower electronic states, 2 runs (88 to 104 atoms): 32 to 47 s each on 16 vCPUs (AMD EPYC).", "RPBE single point on a slab, with a search for lower electronic states, 2 runs (88 to 104 atoms): 34 to 46 s each on 16 vCPUs (AMD EPYC).", "rev-vdW-DF2 force constants of an adsorbate by finite differences in the DFT code, 3 runs (104 atoms): 747 to 1,240 s each on 16 vCPUs (AMD EPYC, Intel Xeon)."]}